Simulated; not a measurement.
{"title": "On bare hexagonal La₂O₃(0001), one La atom takes 3 Cl and then 1 py", "sort": "ligand addition", "process": "A model of a step in thermal atomic layer etching. Materials and reagents are varied systematically, so this pair needn't be a known or workable etch.", "surface": "bare hexagonal La₂O₃(0001). The reacting atom is one of the top La atoms, chosen for its low coordination. It starts with 6 O as neighbours.", "notation": "Each energy is that of its equation's right side less the left, so it's negative where energy is released. What isn't in square brackets is a gas. py is pyridine.", "series": [{"series": "On oxides, a metal atom takes 3 Cl and then 1 py", "what_changes": "the surface", "here": "bare hexagonal La₂O₃(0001)"}, {"series": "On bare hexagonal La₂O₃(0001), one La atom takes 3 Cl and then 1 of a neutral base", "what_changes": "the ligand", "here": "py"}, {"series": "On bare hexagonal La₂O₃(0001), one La atom takes 3 Cl and then one py after another", "what_changes": "their number", "here": 1}], "method": {"slab": "The slab was cut from the bulk crystal, with 2 layers of five planes, of which the lowest is held. Its back is bare and relaxed. For this record DFT relaxed all but the 45 held atoms of the slab's 90 (La₃₆O₅₄), in a periodic cell of 11.79 by 11.79 Å at 120° (1.20 nm²) that is 30 Å high.", "dft": "Plane-wave PAW DFT in our DFT code, with a cutoff of 570 eV (around which the plane waves fade out), a 2×2 mesh of k-points shifted from Γ by 0.5 and 0.5 of a step, Gaussian smearing of 0.02 eV and a dipole correction. Each gas is one molecule in a box, at the same cutoff. Structures were converged on r²SCAN+rVV10's own forces, to 0.03 eV/Å unless a doubt says otherwise, by our optimiser, in which a learned potential only chooses the next point. Each energy is then a single point with a search for lower electronic states, magnetic ones included. The values in HSE06-D3(BJ), rev-vdW-DF2, RPBE and ωB97M-V are such single points on r²SCAN+rVV10's structures, and not those methods' own minima or saddles. RPBE has no dispersion term, so can put a state that dispersion binds, as it does a large adsorbed molecule, far too high.", "search": "Each changed surface was searched with the potential PET-MAD-S 1.6, learned from r²SCAN without spin, with D3(BJ) added, in 480 to 816 relaxations from random starts, short hot dynamics, ligands placed anew, hops of anions and hops of protons. Only forms in which every ligand is whole and bonded to the reacting atom, and no other metal atom has moved by over 1.6 Å, were counted. Those counts include a deeper search, from new starts and with more moves of anions, for the surface with 3 Cl on its La atom and 3 H on its O atoms, the surface with 3 Cl and 1 py on its La atom and 3 H on its O atoms and the surface without its La atom and with 3 H in its place. Some of its starts had the Cl and OH where other ligands' searches had put them. The vacancy was also searched without the limit on moves, which gained 0.1 eV at most. More starts were then made from these states' forms and their relatives' (with other ligands, or more or fewer, on this slab or a like one), and most were first relaxed and ranked with a second learned potential. Such a start led DFT to the given form of [the surface with 3 Cl and 1 py on its La atom and 3 H on its O atoms]. This record's counts and times leave out that ranking, and the starts that weren't kept. Molecules' shapes and spins were searched with the learned potential OrbMol-v2. DFT relaxed the lowest one or few of each, and its own lowest is given. A lower form may exist.", "crystal": "The bulk crystal is La₂O₃ in the space group P-3m1, relaxed in r²SCAN+rVV10, with a 6×6×3 mesh of k-points."}, "known_errors": ["This sort of step hasn't been checked against measurements on surfaces.", "A search with twice the effort and another seed led DFT to a form of one of the changed surfaces over 0.1 eV lower in 11 of 46 repeated cases (by up to 1.33 eV). Those repeats were made without any deeper search. On halides, slabs with 1.5 to 2.1 times the atoms changed 12 cases' energies by 0.076 eV on average (2.1% of their mean size), and by at most 0.22. VASP, on the same structures and where it found the same total moments, changed 26 cases' energies by 0.035 eV on average (1.3% of their mean size), and by at most 0.18. A finer k-mesh changed 24 cases' energies by 0.007 eV on average (0.2% of their mean size), and by at most 0.08.", "With two or more ligands on the atom, one search alone can miss a far lower form. ", "Molecules and crystals passed our check of the changes between like cases, against measured or tabulated enthalpies, which include the vibrations that these energies lack. r²SCAN+rVV10's mean errors, with their shares of the enthalpies' mean size, were 0.17 eV (5%) for 19 sublimations of halides, 0.10 eV (9%) for 13 gaseous dimers and adducts, 0.31 eV (33%) for 9 gas reactions that each exchange two to four F for Cl (half of it from InF₃ alone) and 0.33 eV (35%) for 4 reactions that form gaseous acetylacetonates. In the first two groups its values mostly lie above the enthalpies. On r²SCAN+rVV10's structures the four shares were 4, 8, 50 and 52% in HSE06-D3(BJ); 11, 10, 39 and 46% in rev-vdW-DF2; 43, 42, 41 and 53% in RPBE; 4, 5, 35 and 24% in ωB97M-V.", "Energies are electronic ones, extrapolated to no smearing, with no zero-point, thermal or entropy terms and no spin–orbit coupling. They hold for this slab and coverage, and the slab's size wasn't varied for this case.", "These are differences between minima. No barrier was calculated, nor any decomposition of the ligands, and each gas is the one written molecule, though some would condense or form larger ones."], "values": [{"quantity": "energy to take up the last ligand", "definition": "[the surface with 3 Cl on its La atom and 3 H on its O atoms] + pyridine → [the surface with 3 Cl and 1 py on its La atom and 3 H on its O atoms]", "eV": {"r²SCAN+rVV10": -0.63, "HSE06-D3(BJ)": -0.58, "rev-vdW-DF2": -0.57, "RPBE": -0.03, "ωB97M-V": -0.56}, "agreement": "The 4 methods with dispersion agree on the sign, and span 0.07 eV, or 11% of r²SCAN+rVV10's value."}, {"quantity": "energy for the atom to leave with its ligands", "definition": "[the surface with 3 Cl and 1 py on its La atom and 3 H on its O atoms] → [the surface without its La atom and with 3 H in its place] + LaCl₃(py)", "eV": {"r²SCAN+rVV10": 4.72, "HSE06-D3(BJ)": 5.13, "rev-vdW-DF2": 4.05, "RPBE": 1.55, "ωB97M-V": 4.8}, "agreement": "The 4 methods with dispersion agree on the sign, and span 1.08 eV, or 23% of r²SCAN+rVV10's value. RPBE, without dispersion, has the same sign as r²SCAN+rVV10."}, {"quantity": "energy of the whole removal from this site", "definition": "[the starting surface] + 3 HCl + pyridine → [the surface without its La atom and with 3 H in its place] + LaCl₃(py)", "eV": {"r²SCAN+rVV10": -2.39, "HSE06-D3(BJ)": -2.38, "rev-vdW-DF2": -2.19, "RPBE": -2.72, "ωB97M-V": -2.33}, "agreement": "The 4 methods with dispersion agree on the sign, and span 0.20 eV, or 8% of r²SCAN+rVV10's value. RPBE, without dispersion, has the same sign as r²SCAN+rVV10."}, {"quantity": "energy of the whole removal from the bulk crystal", "definition": "[one La atom's share of the bulk crystal] + 3 HCl + pyridine → LaCl₃(py) + 1.5 H₂O", "eV": {"r²SCAN+rVV10": -0.86, "HSE06-D3(BJ)": -0.8, "rev-vdW-DF2": -0.8, "RPBE": -1.62, "ωB97M-V": -0.76}, "agreement": "The 4 methods with dispersion agree on the sign, and span 0.10 eV, or 12% of r²SCAN+rVV10's value. RPBE, without dispersion, has the same sign as r²SCAN+rVV10."}], "notes": ["In the search for the surface with 3 Cl on its La atom and 3 H on its O atoms, the learned potential met a form 0.15 eV below its own lowest, in which a ligand was no longer bonded to the reacting atom, and which DFT didn't calculate. That form was passed over, so the state may be metastable.", "With 3 Cl, 1 of the surface's own O has changed site. That state's energy includes this, on which the methods can differ much.", "In the search for the surface with 3 Cl and 1 py on its La atom and 3 H on its O atoms, the learned potential met a form 0.53 eV below the given one, in which a ligand was no longer bonded to the reacting atom, and which DFT didn't calculate. That form was passed over, so the state may be metastable.", "With 3 Cl and 1 py, a ligand is mainly bonded to a neighbouring La atom."], "states": {"about": "All of these are r²SCAN+rVV10's, unless a key names another method. An atom's number is its place in the cell, and a bonded neighbour is any atom within about 1.3 times the sum of the covalent radii. A slab's gap and edges are those of the whole thin slab at its k-points, surface states and underside included, so they aren't the material's own. Those points omit Γ, so they can overstate even the slab's gap, and serve only to compare states. Where a molecule has no bound empty level, its LUMO is a state of its box. The dipole is the whole cell's, and is positive where its positive end is on top. Numbers differ from state to state. Positions are those of the reacting atom, its ligands and their bonded neighbours, or of the atoms around a vacancy, with the vacuum along +z.", "each": [{"state": "the starting surface", "formula": "La₃₆O₅₄", "bonded_neighbours_Å": {"La78": "O87 2.35, O90 2.35, O86 2.35, O69 2.72, O70 2.72, O72 2.72"}, "bonds_that_tie_it_to_the_surface_Å": {"La78": [2.35, 2.35, 2.35, 2.72, 2.72, 2.72]}, "bader_charges_e": {"La78": 2.09}, "gap_eV": {"r²SCAN+rVV10": 4.45, "HSE06-D3(BJ)": 5.39}, "band_edges_from_the_vacuum_eV": {"r²SCAN+rVV10": {"highest_filled": -5.74, "lowest_empty": -1.29}, "HSE06-D3(BJ)": {"highest_filled": -6.37, "lowest_empty": -0.98}}, "dipole_e_Å": 0.01, "positions_Å": "O69 0.00 6.80 14.16; O70 1.96 10.20 14.16; O72 3.92 6.80 14.16; La78 1.96 7.94 15.67; O86 1.96 5.67 16.27; O87 0.00 9.07 16.27; O90 3.92 9.07 16.27"}, {"state": "the surface with 3 Cl on its La atom and 3 H on its O atoms", "formula": "La₃₆H₃O₅₄Cl₃", "other_starts_relaxed_by_dft_lie_higher_by_eV": [0.1, 0.12, 0.2, 0.24, 0.24, 0.32], "bonded_neighbours_Å": {"La78": "O86 2.33, O72 2.35, O69 2.46, O87 2.63, O70 2.98, Cl96 3.00, Cl92 3.13, Cl94 3.20", "H91": "O87 0.96", "H93": "O90 0.96", "H95": "O88 0.97"}, "bonds_that_tie_it_to_the_surface_Å": {"La78": [2.33, 2.35, 2.46, 2.63, 2.98]}, "ligands'_bonds_to_metal_atoms_Å": ["Cl: Cl92–La74 2.87, Cl92–La75 3.14, Cl92–La78 3.13", "Cl: Cl94–La77 2.92, Cl94–La78 3.20, Cl94–La81 3.02", "Cl: Cl96–La78 3.00, Cl96–La79 2.93"], "rise_from_its_starting_place_Å": 0.26, "bader_charges_e": {"La78": 2.12, "Cl92": -0.77, "Cl94": -0.77, "Cl96": -0.78, "sum over the ligands": -2.33}, "gap_eV": {"r²SCAN+rVV10": 4.1, "HSE06-D3(BJ)": 5.15}, "dipole_e_Å": -0.53}, {"state": "the surface with 3 Cl and 1 py on its La atom and 3 H on its O atoms", "formula": "La₃₆C₅H₈NO₅₄Cl₃", "other_starts_relaxed_by_dft_lie_higher_by_eV": [0.19, 0.19], "bonded_neighbours_Å": {"La78": "O87 2.32, O90 2.36, O86 2.37, N97 2.74, Cl95 3.00, Cl94 3.00, Cl96 3.41", "H91": "O72 1.00, La81 2.66, La63 2.66", "H92": "O70 1.00, La63 2.65", "H93": "O89 0.97"}, "bonds_that_tie_it_to_the_surface_Å": {"La78": [2.32, 2.36, 2.37]}, "ligands'_bonds_to_metal_atoms_Å": ["Cl: Cl94–La77 2.93, Cl94–La78 3.00", "Cl: Cl95–La74 2.95, Cl95–La75 3.07, Cl95–La78 3.00", "Cl: Cl96–La78 3.41, Cl96–La79 2.99, Cl96–La81 2.99", "py: N97–La78 2.74"], "rise_from_its_starting_place_Å": 1.18, "bader_charges_e": {"La78": 2.13, "Cl94": -0.77, "Cl95": -0.77, "Cl96": -0.79, "N97": -1.32, "sum over the ligands": -2.3}, "gap_eV": {"r²SCAN+rVV10": 3.68, "HSE06-D3(BJ)": 4.69}, "band_edges_from_the_vacuum_eV": {"r²SCAN+rVV10": {"highest_filled": -5.65, "lowest_empty": -1.98}, "HSE06-D3(BJ)": {"highest_filled": -6.28, "lowest_empty": -1.59}}, "dipole_e_Å": 0.0, "positions_Å": "La63 3.96 9.07 12.69; O70 1.79 10.42 14.06; O72 4.28 6.59 14.20; La74 -0.01 4.46 15.67; La75 -1.77 7.90 15.73; La77 3.88 4.41 15.75; La78 1.99 7.76 16.85; La79 4.00 11.32 15.79; La81 6.08 8.02 15.69; O86 1.96 5.75 15.60; O87 0.16 9.11 16.37; O89 6.09 5.64 16.62; O90 3.41 8.80 15.27; H91 3.74 7.29 14.67; H92 2.22 9.69 14.60; H93 5.74 5.69 17.52; Cl94 3.58 5.72 18.36; Cl95 -0.37 6.29 17.95; Cl96 4.75 9.42 17.97; N97 1.59 8.74 19.38; C98 0.44 9.36 19.66; C99 0.12 9.83 20.93; C100 1.04 9.64 21.95; C101 2.23 8.98 21.67; C102 2.46 8.55 20.37; H103 -0.25 9.47 18.83; H104 -0.82 10.33 21.10; H105 0.82 9.99 22.95; H106 2.97 8.80 22.44; H107 3.38 8.04 20.11"}, {"state": "pyridine", "formula": "C₅H₅N", "bader_charges_e": {"N1": -1.24}}, {"state": "the surface without its La atom and with 3 H in its place", "formula": "La₃₅H₃O₅₄", "other_starts_relaxed_by_dft_lie_higher_by_eV": [0.25, 0.39, 0.44], "bonded_neighbours_Å": {"H90": "O85 0.96", "H91": "O86 0.96", "H92": "O89 0.96", "O85": "H90 0.96, La77 2.44, La74 2.44", "O86": "H91 0.96, La76 2.44, La75 2.45", "O89": "H92 0.96, La78 2.44, La80 2.45", "O70": "La61 2.47, La78 2.58, La76 2.59, La63 2.83, La60 2.84", "O72": "La62 2.45, La80 2.49, La77 2.66, La63 2.74, La59 2.90", "O69": "La56 2.45, La75 2.50, La74 2.65, La60 2.75, La59 2.90"}, "gap_eV": {"r²SCAN+rVV10": 4.36, "HSE06-D3(BJ)": 5.16}, "dipole_e_Å": 0.13, "positions_Å": "O69 -0.36 6.74 14.15; O70 1.97 10.51 14.17; O72 4.28 6.75 14.15; O85 1.96 5.69 15.98; O86 -0.29 9.24 16.77; O89 4.24 9.26 16.80; H90 1.97 6.66 15.94; H91 0.30 8.89 17.44; H92 3.72 8.95 17.55"}, {"state": "LaCl₃(py)", "formula": "LaC₅H₅NCl₃", "bonded_neighbours_Å": {"La1": "N5 2.58, Cl4 2.61, Cl3 2.62, Cl2 2.62"}, "bader_charges_e": {"La1": 2.08, "Cl2": -0.73, "Cl3": -0.73, "Cl4": -0.72, "N5": -1.35}, "homo_lumo_gap_eV": {"r²SCAN+rVV10": 4.02, "HSE06-D3(BJ)": 5.01}, "positions_Å": "La1 8.77 10.89 10.08; Cl2 10.82 10.71 11.70; Cl3 6.49 9.65 10.52; Cl4 8.78 12.78 8.28; N5 9.64 8.95 8.61; C6 10.96 8.69 8.52; C7 11.46 7.70 7.71; C8 10.57 6.94 6.96; C9 9.21 7.20 7.05; C10 8.79 8.21 7.89; H11 11.61 9.31 9.14; H12 12.53 7.52 7.67; H13 10.94 6.15 6.31; H14 8.49 6.62 6.49; H15 7.73 8.44 8.01"}, {"state": "HCl", "formula": "HCl", "bonded_neighbours_Å": {"H1": "Cl2 1.28"}, "bader_charges_e": {"H1": 0.29, "Cl2": -0.29}}, {"state": "H₂O", "formula": "H₂O", "bonded_neighbours_Å": {"H1": "O2 0.96"}, "bader_charges_e": {"H1": 0.57, "O2": -1.14}}]}, "run_times": ["r²SCAN+rVV10 relaxation in our DFT code, with the learned potential PET-MAD choosing the steps, 19 runs (90 to 107 atoms): 78 to 392 s each on 16 vCPUs (AMD EPYC, AMD EPYC 9755, Intel Xeon, Intel Xeon Platinum 8375C).", "r²SCAN+rVV10 single point in our DFT code, with a search for lower electronic states, 19 runs (90 to 107 atoms): 146 to 1,061 s each on 16 vCPUs (AMD EPYC, AMD EPYC 9755, Intel Xeon).", "search for low forms with the learned potential PET-MAD and D3(BJ), 20 runs (90 to 109 atoms): 793 to 4,721 s each on 16 vCPUs (AMD EPYC, Intel Xeon).", "search for low forms with the learned potential PET-MAD and D3(BJ) (90 atoms): 1,950 s on 32 vCPUs (AMD EPYC).", "rev-vdW-DF2 single point in our DFT code, with a search for lower electronic states, 5 runs (90 to 107 atoms): 117 to 454 s each on 16 vCPUs (AMD EPYC, AMD EPYC 9755).", "RPBE single point in our DFT code, with a search for lower electronic states, 5 runs (90 to 107 atoms): 108 to 364 s each on 16 vCPUs (AMD EPYC, AMD EPYC 9755).", "HSE06-D3(BJ) single point in our DFT code, with a search for lower electronic states, 3 runs (90 to 92 atoms): 26 to 36 s each on one H200.", "ωB97M-V single point in our DFT code, with a search for lower electronic states, 2 runs (90 to 92 atoms): 84 to 90 s each on one H200.", "a run of our DFT code that needed more memory, 3 runs (92 to 96 atoms): 259 to 2,045 s each on 16 vCPUs (AMD EPYC, Intel Xeon).", "HSE06-D3(BJ) single point in our DFT code, with a search for lower electronic states (96 atoms): 1,262 s on 32 vCPUs (AMD EPYC 9755).", "ωB97M-V single point in our DFT code, with a search for lower electronic states (96 atoms): 1,636 s on 32 vCPUs (AMD EPYC).", "HSE06-D3(BJ) single point in our DFT code, with a search for lower electronic states (107 atoms): 33 s on one H100.", "ωB97M-V single point in our DFT code, with a search for lower electronic states, 2 runs (92 to 107 atoms): 91 to 98 s each on one H100.", "search for a molecule's low forms with the learned potential OrbMol-v2, 4 runs (2 to 15 atoms): 8 to 45 s each on 8 vCPUs (AMD EPYC, Intel Xeon).", "r²SCAN+rVV10 relaxation of a molecule in our DFT code, with the learned potential OrbMol-v2 choosing the steps, 4 runs (2 to 15 atoms): 13 to 208 s each on 16 vCPUs (AMD EPYC, Intel Xeon).", "r²SCAN+rVV10 single point of a molecule in our DFT code, with a search for lower electronic states, 3 runs (2 to 11 atoms): 32 to 74 s each on 8 vCPUs (AMD EPYC).", "rev-vdW-DF2 single point of a molecule in our DFT code, with a search for lower electronic states, 3 runs (2 to 11 atoms): 18 to 30 s each on 8 vCPUs (AMD EPYC).", "RPBE single point of a molecule in our DFT code, with a search for lower electronic states, 3 runs (2 to 11 atoms): 9 to 16 s each on 8 vCPUs (AMD EPYC).", "HSE06-D3(BJ) single point of a molecule in our DFT code, with a search for lower electronic states, 3 runs (2 to 11 atoms): 17 to 37 s each on 8 vCPUs (AMD EPYC).", "ωB97M-V single point of a molecule in our DFT code, with a search for lower electronic states, 3 runs (2 to 11 atoms): 60 to 92 s each on 8 vCPUs (AMD EPYC).", "r²SCAN+rVV10 single point of a molecule in our DFT code, with a search for lower electronic states (15 atoms): 81 s on 16 vCPUs (AMD EPYC).", "rev-vdW-DF2 single point of a molecule in our DFT code, with a search for lower electronic states (15 atoms): 198 s on 16 vCPUs (Intel Xeon).", "RPBE single point of a molecule in our DFT code, with a search for lower electronic states (15 atoms): 18 s on 16 vCPUs (AMD EPYC).", "HSE06-D3(BJ) single point of a molecule in our DFT code, with a search for lower electronic states (15 atoms): 31 s on one H100.", "ωB97M-V single point of a molecule in our DFT code, with a search for lower electronic states (15 atoms): 29 s on one H100.", "r²SCAN+rVV10 single point of the bulk crystal in our DFT code, with a search for lower electronic states (5 atoms): 5 s on 16 vCPUs (AMD EPYC).", "rev-vdW-DF2 single point of the bulk crystal in our DFT code, with a search for lower electronic states (5 atoms): 4 s on 16 vCPUs (AMD EPYC).", "RPBE single point of the bulk crystal in our DFT code, with a search for lower electronic states (5 atoms): 5 s on 16 vCPUs (AMD EPYC).", "HSE06-D3(BJ) single point of the bulk crystal in our DFT code, with a search for lower electronic states (5 atoms): 13 s on one H200.", "ωB97M-V single point of the bulk crystal in our DFT code, with a search for lower electronic states (5 atoms): 15 s on one H200."]}